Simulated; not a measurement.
{"formula": "Sr4SbBr5", "space_group": "Immm", "property": "Bader charges", "method": {"name": "r²SCAN+rVV10, with Bader's analysis of the density", "program": "our DFT code", "known_error": "In our tests on over 100 crystals, our DFT code's and VASP's mean charges of an element differed by 0.01 e in the median, and by about 0.3 e at most, in perchlorates, where our DFT code's match a calculation with all the electrons."}, "notes": ["Sites are numbered by element in the order of the structure's list, and are given only where an element's atoms differ by 0.05 e or more.", "A Bader charge is not an oxidation state: in a salt it's usually smaller, and in an alloy it also counts how the atoms share the space.", "Our own script averages the atoms' charges, and gives any maximum of the density on a bond between two like atoms of a non-metal or metalloid to those atoms.", "The values leave out spin–orbit coupling.", "The remaining notes are on the crystal's structure and ground state.", "The gap of a halide in r²SCAN+rVV10 is typically 25 to 35% too narrow, by our tests."], "values": {"mean_charges_e": {"Sr": 1.53, "Sb": -1.95, "Br": -0.83}, "charges_of_unlike_sites_e": {"Sr1": 1.49, "Sr2": 1.57}, "mean_basin_volumes_Å3": {"Sr": 20.5, "Sb": 53.5, "Br": 42.5}}, "structure": {"cell": {"a": 4.726, "b": 8.473, "c": 17.831}, "sites": [["Sr", "4g", 0, 0.2478, 0], ["Sr", "4i", 0, 0, 0.3149], ["Sb", "2c", 0.5, 0.5, 0], ["Br", "2b", 0, 0.5, 0.5], ["Br", "8l", 0, 0.2493, 0.1724]], "relaxed_in": "r²SCAN+rVV10", "starting_structure": "a calculated one from the Alexandria database"}, "ground_state": {"method": "r²SCAN+rVV10", "program": "our DFT code", "energy_above_hull_meV_per_atom": 31, "magnetic_order": "none"}, "notes_on_the_results": {"notes": ["The basins leave out 3% of the cell, where the density is under 0.001 electrons per bohr³.", "The remaining notes are on the crystal's structure and ground state.", "The crystal's relaxation began in space group C2/m with 10 atoms in the primitive cell, and ended within 0.03 Å of the higher symmetry of space group Immm."]}, "run_times": {"this_property": ["Our DFT code, r²SCAN+rVV10 single point with Bader charges (10 atoms, 135 k-points): 12 s on 16 vCPUs (Intel Xeon)."]}}